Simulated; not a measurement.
{"material": "amorphous Ti₀.₆Ba₀.₄O₁.₆ on 4H-SiC", "family": "amorphous insulators on GaN and silicon carbide", "design": {"channel": "4H-SiC", "host": "Ti", "guest": "Ba", "share": 0.4, "nitrogen": 0}, "what": "one periodic stack of amorphous Ti₀.₆Ba₀.₄O₁.₆ and 4H-SiC(0001), with two interfaces", "formula": "Ba14Ti21C120H24O68Si120", "method": "Quenched from the melt with the learned potential PET-MAD, and partly relaxed in r²SCAN with the channel's inner planes held. The barriers use this stack's line-up, HSE06 edges for the channel, and dielectric-dependent PBE0 edges for the vibrating glass. The channel is two mirrored halves, whose backs are capped with hydrogen and face each other across a gap.", "check_against_measurements": {"summary": "Barriers for holes were compared with 18 photoemission values from three groups, mostly of simple oxides on GaN. A change of insulator within one group's values was 0.63 eV off, against 1.03 eV for predicting no change, but among the metal oxides alone it was hardly better than predicting no change. Barriers for electrons failed the same check (1.6 eV off, no better than no change), and oxynitrides, the interface's own dipole and the other properties are unchecked.", "properties": {"barrier for holes": {"bar": "missed, with an error in a change of 0.63 eV, where 0.5 was allowed and predicting no change gives 1.03", "least_change_taken_as_resolved": "0.65 eV"}}, "failed": {"barrier for electrons": "an error in a change of 1.63 eV, against a bar of 0.50 and 1.60 for predicting no change"}}, "known_limit": "Against 12 measured cases on GaN and SiC, ten of this method's conduction edges were within about 0.8 eV, as often high as low. MgO's was about 3 eV too low, and that of an oxide of Al and Ti 1.5 eV too high. So a change in the barrier for electrons between insulators was no better than predicting none.", "caveats": ["By our own rule, a cell is partly crystallised if its cations' strongest Bragg peak is over half a perfect crystal's. Glassy ones have 0.15 to 0.4 of it, and some lie between.", "The hybrid's gaps of these glasses can miss those of real films by about 2 eV either way. Silica's is 9.9 eV against a measured 8.9 (Afanas'ev and Stesmans, 2000), and MgO's barriers on GaN are 2.3 eV for holes and 0.1 for electrons, against a measured 1.2 and 2.8 (Supardan and colleagues, 2019)."], "quench_ps": 13.8, "partly_crystallised": false, "strongest_bragg_peak_of_the_cations": 0.168, "barriers_ev": {"electrons": 0.069, "holes": 2.502}, "r2scan_gap_at_one_k_point_ev": 1.416, "largest_force_left_ev_angstrom": 0.053, "structure_from_learned_potential": {"lattice_angstrom": [[9.228, 5.328, 0.0], [-9.228, 5.328, 0.0], [0.0, 0.0, 46.488]], "sites_fractional": [["Si", 0.9995, 0.5013, 0.588], ["Si", 0.1655, 0.8371, 0.5871], ["Si", 0.0016, 0.0046, 0.5888], ["Si", 0.1712, 0.3339, 0.5916], ["Si", 0.3333, 0.6683, 0.5888], ["Si", 0.3343, 0.1679, 0.5883], ["Si", 0.4994, 0.5035, 0.5887], ["Si", 0.6721, 0.8371, 0.5907], ["Si", 0.4954, 0.0001, 0.5901], ["Si", 0.6637, 0.3347, 0.5896], ["Si", 0.8328, 0.6707, 0.5898], ["Si", 0.8362, 0.1745, 0.5914], ["C", 0.1663, 0.669, 0.5753], ["C", 0.3328, 0.0017, 0.5746], ["C", 0.1685, 0.1699, 0.5758], ["C", 0.3314, 0.501, 0.576], ["C", 0.5018, 0.8351, 0.577], ["C", 0.4996, 0.336, 0.5756], ["C", 0.6668, 0.669, 0.5758], ["C", 0.8349, 0.0065, 0.5766], ["C", 0.6661, 0.1679, 0.5771], ["C", 0.832, 0.5017, 0.5764], ["C", 0.9986, 0.8361, 0.5754], ["C", 0.0041, 0.3357, 0.5767], ["Si", 0.1668, 0.6669, 0.5349], ["Si", 0.3334, 0.0004, 0.5347], ["Si", 0.1668, 0.1676, 0.5354], ["Si", 0.3324, 0.4998, 0.5355], ["Si", 0.5007, 0.8337, 0.5359], ["Si", 0.5, 0.3338, 0.5352], ["Si", 0.6667, 0.6672, 0.5355], ["Si", 0.8333, 0.0014, 0.5359], ["Si", 0.6667, 0.1666, 0.536], ["Si", 0.8327, 0.5002, 0.5355], ["Si", 0.9994, 0.8338, 0.5351], ["Si", 0.001, 0.3332, 0.5358], ["C", 0.1667, 0.5, 0.5219], ["C", 0.3333, 0.8333, 0.5219], ["C", 0.1667, 1.0, 0.5219], ["C", 0.3333, 0.3333, 0.5219], ["C", 0.5, 0.6667, 0.5219], ["C", 0.5, 0.1667, 0.5219], ["C", 0.6667, 0.5, 0.5219], ["C", 0.8333, 0.8333, 0.5219], ["C", 0.6667, 1.0, 0.5219], ["C", 0.8333, 0.3333, 0.5219], ["C", 0.0, 0.6667, 0.5219], ["C", 0.0, 0.1667, 0.5219], ["Si", 0.1667, 0.5, 0.4812], ["Si", 0.3333, 0.8333, 0.4812], ["Si", 0.1667, 1.0, 0.4812], ["Si", 0.3333, 0.3333, 0.4812], ["Si", 0.5, 0.6667, 0.4812], ["Si", 0.5, 0.1667, 0.4812], ["Si", 0.6667, 0.5, 0.4812], ["Si", 0.8333, 0.8333, 0.4812], ["Si", 0.6667, 1.0, 0.4812], ["Si", 0.8333, 0.3333, 0.4812], ["Si", 0.0, 0.6667, 0.4812], ["Si", 0.0, 0.1667, 0.4812], ["C", 0.1667, 0.6667, 0.4676], ["C", 0.3333, 0.0, 0.4676], ["C", 0.1667, 0.1667, 0.4676], ["C", 0.3333, 0.5, 0.4676], ["C", 0.5, 0.8333, 0.4676], ["C", 0.5, 0.3333, 0.4676], ["C", 0.6667, 0.6667, 0.4676], ["C", 0.8333, 0.0, 0.4676], ["C", 0.6667, 0.1667, 0.4676], ["C", 0.8333, 0.5, 0.4676], ["C", 0.0, 0.8333, 0.4676], ["C", 0.0, 0.3333, 0.4676], ["Si", 0.1667, 0.6667, 0.427], ["Si", 0.3333, 0.0, 0.427], ["Si", 0.1667, 0.1667, 0.427], ["Si", 0.3333, 0.5, 0.427], ["Si", 0.5, 0.8333, 0.427], ["Si", 0.5, 0.3333, 0.427], ["Si", 0.6667, 0.6667, 0.427], ["Si", 0.8333, 0.0, 0.427], ["Si", 0.6667, 0.1667, 0.427], ["Si", 0.8333, 0.5, 0.427], ["Si", 0.0, 0.8333, 0.427], ["Si", 0.0, 0.3333, 0.427], ["C", 1.0, 0.5, 0.4136], ["C", 0.1667, 0.8333, 0.4136], ["C", 0.0, 0.0, 0.4136], ["C", 0.1667, 0.3333, 0.4136], ["C", 0.3333, 0.6667, 0.4136], ["C", 0.3333, 0.1667, 0.4136], ["C", 0.5, 0.5, 0.4136], ["C", 0.6667, 0.8333, 0.4136], ["C", 0.5, 1.0, 0.4136], ["C", 0.6667, 0.3333, 0.4136], ["C", 0.8333, 0.6667, 0.4136], ["C", 0.8333, 0.1667, 0.4136], ["Si", 1.0, 0.5, 0.3728], ["Si", 0.1667, 0.8333, 0.3728], ["Si", 0.0, 0.0, 0.3728], ["Si", 0.1667, 0.3333, 0.3728], ["Si", 0.3333, 0.6667, 0.3728], ["Si", 0.3333, 0.1667, 0.3728], ["Si", 0.5, 0.5, 0.3728], ["Si", 0.6667, 0.8333, 0.3728], ["Si", 0.5, 1.0, 0.3728], ["Si", 0.6667, 0.3333, 0.3728], ["Si", 0.8333, 0.6667, 0.3728], ["Si", 0.8333, 0.1667, 0.3728], ["C", 0.1667, 0.6667, 0.3593], ["C", 0.3333, 0.0, 0.3593], ["C", 0.1667, 0.1667, 0.3593], ["C", 0.3333, 0.5, 0.3593], ["C", 0.5, 0.8333, 0.3593], ["C", 0.5, 0.3333, 0.3593], ["C", 0.6667, 0.6667, 0.3593], ["C", 0.8333, 0.0, 0.3593], ["C", 0.6667, 0.1667, 0.3593], ["C", 0.8333, 0.5, 0.3593], ["C", 0.0, 0.8333, 0.3593], ["C", 0.0, 0.3333, 0.3593], ["H", 0.1667, 0.6667, 0.3363], ["H", 0.3333, 0.0, 0.3363], ["H", 0.1667, 0.1667, 0.3363], ["H", 0.3333, 0.5, 0.3363], ["H", 0.5, 0.8333, 0.3363], ["H", 0.5, 0.3333, 0.3363], ["H", 0.6667, 0.6667, 0.3363], ["H", 0.8333, 0.0, 0.3363], ["H", 0.6667, 0.1667, 0.3363], ["H", 0.8333, 0.5, 0.3363], ["H", 0.0, 0.8333, 0.3363], ["H", 0.0, 0.3333, 0.3363], ["Si", 0.9955, 0.4995, 0.9992], ["Si", 0.1636, 0.8341, 0.0003], ["Si", 0.9966, 0.9965, 0.9977], ["Si", 0.1639, 0.3293, 0.9992], ["Si", 0.3328, 0.6734, 0.9991], ["Si", 0.3316, 0.1667, 0.0004], ["Si", 0.4938, 0.5006, 1.0], ["Si", 0.6648, 0.8391, 0.0004], ["Si", 0.498, 0.0029, 0.9996], ["Si", 0.6639, 0.335, 0.0], ["Si", 0.8288, 0.6663, 0.0012], ["Si", 0.8348, 0.1713, 0.9985], ["C", 0.1635, 0.6668, 0.0128], ["C", 0.3309, 0.9998, 0.0138], ["C", 0.1637, 0.1635, 0.0132], ["C", 0.3295, 0.5024, 0.0125], ["C", 0.4986, 0.8371, 0.0135], ["C", 0.4982, 0.3357, 0.0132], ["C", 0.6626, 0.6686, 0.0134], ["C", 0.8332, 0.0037, 0.0123], ["C", 0.6661, 0.1687, 0.0128], ["C", 0.8301, 0.5001, 0.0135], ["C", 0.9968, 0.8317, 0.0133], ["C", 0.9993, 0.335, 0.013], ["Si", 0.1661, 0.6663, 0.0538], ["Si", 0.3327, 0.9998, 0.0542], ["Si", 0.1657, 0.1657, 0.0537], ["Si", 0.3325, 0.5005, 0.0537], ["Si", 0.4997, 0.834, 0.0541], ["Si", 0.4998, 0.3339, 0.0541], ["Si", 0.6658, 0.667, 0.0542], ["Si", 0.8338, 0.0013, 0.0535], ["Si", 0.6668, 0.1669, 0.0538], ["Si", 0.8329, 0.4998, 0.0542], ["Si", 0.9997, 0.8334, 0.054], ["Si", 0.9999, 0.3335, 0.0537], ["C", 0.1667, 0.5, 0.0676], ["C", 0.3333, 0.8333, 0.0676], ["C", 0.1667, 1.0, 0.0676], ["C", 0.3333, 0.3333, 0.0676], ["C", 0.5, 0.6667, 0.0676], ["C", 0.5, 0.1667, 0.0676], ["C", 0.6667, 0.5, 0.0676], ["C", 0.8333, 0.8333, 0.0676], ["C", 0.6667, 1.0, 0.0676], ["C", 0.8333, 0.3333, 0.0676], ["C", 0.0, 0.6667, 0.0676], ["C", 0.0, 0.1667, 0.0676], ["Si", 0.1667, 0.5, 0.1083], ["Si", 0.3333, 0.8333, 0.1083], ["Si", 0.1667, 1.0, 0.1083], ["Si", 0.3333, 0.3333, 0.1083], ["Si", 0.5, 0.6667, 0.1083], ["Si", 0.5, 0.1667, 0.1083], ["Si", 0.6667, 0.5, 0.1083], ["Si", 0.8333, 0.8333, 0.1083], ["Si", 0.6667, 1.0, 0.1083], ["Si", 0.8333, 0.3333, 0.1083], ["Si", 0.0, 0.6667, 0.1083], ["Si", 0.0, 0.1667, 0.1083], ["C", 0.1667, 0.6667, 0.1219], ["C", 0.3333, 0.0, 0.1219], ["C", 0.1667, 0.1667, 0.1219], ["C", 0.3333, 0.5, 0.1219], ["C", 0.5, 0.8333, 0.1219], ["C", 0.5, 0.3333, 0.1219], ["C", 0.6667, 0.6667, 0.1219], ["C", 0.8333, 0.0, 0.1219], ["C", 0.6667, 0.1667, 0.1219], ["C", 0.8333, 0.5, 0.1219], ["C", 0.0, 0.8333, 0.1219], ["C", 0.0, 0.3333, 0.1219], ["Si", 0.1667, 0.6667, 0.1625], ["Si", 0.3333, 0.0, 0.1625], ["Si", 0.1667, 0.1667, 0.1625], ["Si", 0.3333, 0.5, 0.1625], ["Si", 0.5, 0.8333, 0.1625], ["Si", 0.5, 0.3333, 0.1625], ["Si", 0.6667, 0.6667, 0.1625], ["Si", 0.8333, 0.0, 0.1625], ["Si", 0.6667, 0.1667, 0.1625], ["Si", 0.8333, 0.5, 0.1625], ["Si", 0.0, 0.8333, 0.1625], ["Si", 0.0, 0.3333, 0.1625], ["C", 1.0, 0.5, 0.1759], ["C", 0.1667, 0.8333, 0.1759], ["C", 0.0, 0.0, 0.1759], ["C", 0.1667, 0.3333, 0.1759], ["C", 0.3333, 0.6667, 0.1759], ["C", 0.3333, 0.1667, 0.1759], ["C", 0.5, 0.5, 0.1759], ["C", 0.6667, 0.8333, 0.1759], ["C", 0.5, 1.0, 0.1759], ["C", 0.6667, 0.3333, 0.1759], ["C", 0.8333, 0.6667, 0.1759], ["C", 0.8333, 0.1667, 0.1759], ["Si", 1.0, 0.5, 0.2166], ["Si", 0.1667, 0.8333, 0.2166], ["Si", 0.0, 0.0, 0.2166], ["Si", 0.1667, 0.3333, 0.2166], ["Si", 0.3333, 0.6667, 0.2166], ["Si", 0.3333, 0.1667, 0.2166], ["Si", 0.5, 0.5, 0.2166], ["Si", 0.6667, 0.8333, 0.2166], ["Si", 0.5, 1.0, 0.2166], ["Si", 0.6667, 0.3333, 0.2166], ["Si", 0.8333, 0.6667, 0.2166], ["Si", 0.8333, 0.1667, 0.2166], ["C", 0.1667, 0.6667, 0.2302], ["C", 0.3333, 0.0, 0.2302], ["C", 0.1667, 0.1667, 0.2302], ["C", 0.3333, 0.5, 0.2302], ["C", 0.5, 0.8333, 0.2302], ["C", 0.5, 0.3333, 0.2302], ["C", 0.6667, 0.6667, 0.2302], ["C", 0.8333, 0.0, 0.2302], ["C", 0.6667, 0.1667, 0.2302], ["C", 0.8333, 0.5, 0.2302], ["C", 0.0, 0.8333, 0.2302], ["C", 0.0, 0.3333, 0.2302], ["H", 0.1667, 0.6667, 0.2532], ["H", 0.3333, 0.0, 0.2532], ["H", 0.1667, 0.1667, 0.2532], ["H", 0.3333, 0.5, 0.2532], ["H", 0.5, 0.8333, 0.2532], ["H", 0.5, 0.3333, 0.2532], ["H", 0.6667, 0.6667, 0.2532], ["H", 0.8333, 0.0, 0.2532], ["H", 0.6667, 0.1667, 0.2532], ["H", 0.8333, 0.5, 0.2532], ["H", 0.0, 0.8333, 0.2532], ["H", 0.0, 0.3333, 0.2532], ["O", 0.1081, 0.7517, 0.7239], ["O", 0.8995, 0.6767, 0.7636], ["Ba", 0.2656, 0.0704, 0.7216], ["Ti", 0.8288, 0.8019, 0.6542], ["O", 0.2025, 0.0284, 0.7763], ["Ba", 0.7047, 0.1816, 0.8015], ["O", 0.3486, 0.1724, 0.9655], ["O", 0.6707, 0.6812, 0.9121], ["O", 0.5441, 0.9233, 0.8365], ["O", 0.798, 0.3802, 0.758], ["O", 0.1352, 0.2477, 0.7384], ["Ti", 0.9264, 0.7482, 0.7199], ["O", 0.1857, 0.531, 0.7265], ["O", 0.8522, 0.2072, 0.6264], ["Ti", 0.3741, 0.4293, 0.6563], ["O", 0.977, 0.4934, 0.964], ["O", 0.6914, 0.8431, 0.6252], ["O", 0.6533, 0.3348, 0.6248], ["O", 0.0949, 0.5532, 0.6734], ["O", 0.4211, 0.7182, 0.7829], ["Ti", 0.9375, 0.3555, 0.656], ["Ba", 0.9263, 0.9167, 0.7918], ["O", 0.9904, 0.9778, 0.9635], ["Ba", 0.8722, 0.1028, 0.722], ["Ba", 0.1469, 0.1307, 0.9258], ["O", 0.2253, 0.7326, 0.9124], ["O", 0.4468, 0.9851, 0.7673], ["O", 0.5921, 0.4085, 0.8496], ["Ba", 0.4513, 0.4842, 0.8793], ["O", 0.7658, 0.7181, 0.8337], ["Ti", 0.8075, 0.3148, 0.9403], ["O", 0.1668, 0.8336, 0.9642], ["O", 0.0077, 0.2668, 0.6766], ["O", 0.9184, 0.43, 0.9105], ["O", 0.8357, 0.6853, 0.6245], ["Ti", 0.241, 0.3942, 0.7152], ["Ti", 0.5159, 0.8537, 0.7551], ["O", 0.1694, 0.0239, 0.6678], ["O", 0.7208, 0.5796, 0.7217], ["O", 0.0932, 0.169, 0.8198], ["Ti", 0.1711, 0.6763, 0.6429], ["O", 0.1625, 0.3365, 0.8782], ["Ba", 0.0763, 0.5866, 0.775], ["Ba", 0.3226, 0.3179, 0.7921], ["O", 0.4679, 0.1239, 0.6736], ["O", 0.3982, 0.8284, 0.7197], ["Ti", 0.0706, 0.1295, 0.6572], ["O", 0.7798, 0.3295, 0.6765], ["Ba", 0.0403, 0.4955, 0.8598], ["Ti", 0.0328, 0.1826, 0.8556], ["Ti", 0.7225, 0.5356, 0.825], ["O", 0.3589, 0.0134, 0.9181], ["Ti", 0.7361, 0.505, 0.7583], ["Ti", 0.3192, 0.8527, 0.9418], ["Ba", 0.5165, 0.1441, 0.8693], ["O", 0.6177, 0.4767, 0.7891], ["Ti", 0.3952, 0.7644, 0.8212], ["O", 0.897, 0.9959, 0.6719], ["Ba", 0.5617, 0.8938, 0.6658], ["O", 0.6591, 0.8325, 0.9647], ["O", 0.9269, 0.7523, 0.6805], ["O", 0.8398, 0.1907, 0.9629], ["O", 0.8726, 0.1994, 0.8488], ["O", 0.8736, 0.5018, 0.8205], ["O", 0.3349, 0.1579, 0.6234], ["O", 0.9621, 0.9194, 0.7303], ["O", 0.8096, 0.6596, 0.9654], ["O", 0.1828, 0.3241, 0.6276], ["Ba", 0.9673, 0.6936, 0.9233], ["O", 0.2785, 0.8226, 0.6697], ["O", 0.6529, 0.195, 0.9181], ["O", 0.6628, 0.332, 0.9639], ["O", 0.2418, 0.2774, 0.6811], ["O", 0.4366, 0.1439, 0.8152], ["O", 0.0069, 0.0101, 0.6238], ["O", 0.5294, 0.4162, 0.6738], ["O", 0.337, 0.6999, 0.964], ["O", 0.3822, 0.5616, 0.6821], ["O", 0.2434, 0.8042, 0.8137], ["O", 0.4706, 0.9939, 0.6245], ["Ti", 0.5662, 0.6082, 0.708], ["Ti", 0.608, 0.3073, 0.6626], ["O", 0.3301, 0.6062, 0.8421], ["O", 0.9813, 0.0221, 0.877], ["O", 0.3171, 0.664, 0.6246], ["Ti", 0.4858, 0.1884, 0.9376], ["Ba", 0.181, 0.4875, 0.9296], ["Ba", 0.7189, 0.8825, 0.8717], ["O", 0.4173, 0.4461, 0.7305], ["O", 0.0057, 0.5088, 0.6235], ["O", 0.4965, 0.512, 0.964], ["O", 0.5902, 0.7592, 0.7278], ["Ti", 0.2228, 0.696, 0.7059], ["O", 0.6995, 0.9822, 0.7657], ["O", 0.1653, 0.318, 0.9648], ["O", 0.4824, 0.5014, 0.6234], ["Ti", 0.3249, 0.9881, 0.7948], ["Ti", 0.6553, 0.6739, 0.9499], ["Ti", 0.3096, 0.0102, 0.6487], ["O", 0.4491, 0.2852, 0.911], ["O", 0.1671, 0.8355, 0.6227], ["O", 0.6651, 0.7145, 0.6749], ["O", 0.4876, 0.0044, 0.9643]]}, "structure_after_r2scan": {"lattice_angstrom": [[9.228, 5.328, 0.0], [-9.228, 5.328, 0.0], [0.0, 0.0, 46.488]], "sites_fractional": [["Si", 0.0003, 0.4986, 0.5883], ["Si", 0.1668, 0.8339, 0.5874], ["Si", 0.0025, 0.0009, 0.5889], ["Si", 0.172, 0.3314, 0.5917], ["Si", 0.3349, 0.6662, 0.589], ["Si", 0.3357, 0.1658, 0.5887], ["Si", 0.5009, 0.5014, 0.5888], ["Si", 0.6749, 0.8341, 0.5909], ["Si", 0.4976, 0.9978, 0.5899], ["Si", 0.6652, 0.3323, 0.5893], ["Si", 0.8341, 0.6667, 0.5893], ["Si", 0.8369, 0.1715, 0.591], ["C", 0.1675, 0.6665, 0.5755], ["C", 0.3339, 0.9995, 0.575], ["C", 0.1694, 0.1671, 0.5762], ["C", 0.3329, 0.4992, 0.5763], ["C", 0.5039, 0.8329, 0.5773], ["C", 0.5006, 0.334, 0.5759], ["C", 0.6682, 0.6664, 0.5758], ["C", 0.8363, 0.004, 0.5767], ["C", 0.6671, 0.1657, 0.577], ["C", 0.8334, 0.4988, 0.5763], ["C", 0.0001, 0.8334, 0.5755], ["C", 0.005, 0.3337, 0.5769], ["Si", 0.1668, 0.6664, 0.535], ["Si", 0.3334, 0.0, 0.5349], ["Si", 0.167, 0.1671, 0.5355], ["Si", 0.3326, 0.4994, 0.5355], ["Si", 0.5011, 0.8332, 0.5359], ["Si", 0.5, 0.3334, 0.5353], ["Si", 0.6668, 0.6667, 0.5354], ["Si", 0.8336, 0.001, 0.5358], ["Si", 0.6668, 0.1661, 0.5358], ["Si", 0.8329, 0.4996, 0.5354], ["Si", 0.9998, 0.8334, 0.5351], ["Si", 0.0013, 0.3329, 0.5358], ["C", 0.1667, 0.5, 0.5219], ["C", 0.3333, 0.8333, 0.5219], ["C", 0.1667, 1.0, 0.5219], ["C", 0.3333, 0.3333, 0.5219], ["C", 0.5, 0.6667, 0.5219], ["C", 0.5, 0.1667, 0.5219], ["C", 0.6667, 0.5, 0.5219], ["C", 0.8333, 0.8333, 0.5219], ["C", 0.6667, 1.0, 0.5219], ["C", 0.8333, 0.3333, 0.5219], ["C", 0.0, 0.6667, 0.5219], ["C", 0.0, 0.1667, 0.5219], ["Si", 0.1667, 0.5, 0.4812], ["Si", 0.3333, 0.8333, 0.4812], ["Si", 0.1667, 1.0, 0.4812], ["Si", 0.3333, 0.3333, 0.4812], ["Si", 0.5, 0.6667, 0.4812], ["Si", 0.5, 0.1667, 0.4812], ["Si", 0.6667, 0.5, 0.4812], ["Si", 0.8333, 0.8333, 0.4812], ["Si", 0.6667, 1.0, 0.4812], ["Si", 0.8333, 0.3333, 0.4812], ["Si", 0.0, 0.6667, 0.4812], ["Si", 0.0, 0.1667, 0.4812], ["C", 0.1667, 0.6667, 0.4676], ["C", 0.3333, 0.0, 0.4676], ["C", 0.1667, 0.1667, 0.4676], ["C", 0.3333, 0.5, 0.4676], ["C", 0.5, 0.8333, 0.4676], ["C", 0.5, 0.3333, 0.4676], ["C", 0.6667, 0.6667, 0.4676], ["C", 0.8333, 0.0, 0.4676], ["C", 0.6667, 0.1667, 0.4676], ["C", 0.8333, 0.5, 0.4676], ["C", 0.0, 0.8333, 0.4676], ["C", 0.0, 0.3333, 0.4676], ["Si", 0.1667, 0.6667, 0.427], ["Si", 0.3333, 0.0, 0.427], ["Si", 0.1667, 0.1667, 0.427], ["Si", 0.3333, 0.5, 0.427], ["Si", 0.5, 0.8333, 0.427], ["Si", 0.5, 0.3333, 0.427], ["Si", 0.6667, 0.6667, 0.427], ["Si", 0.8333, 0.0, 0.427], ["Si", 0.6667, 0.1667, 0.427], ["Si", 0.8333, 0.5, 0.427], ["Si", 0.0, 0.8333, 0.427], ["Si", 0.0, 0.3333, 0.427], ["C", 1.0, 0.5, 0.4136], ["C", 0.1667, 0.8333, 0.4136], ["C", 0.0, 0.0, 0.4136], ["C", 0.1667, 0.3333, 0.4136], ["C", 0.3333, 0.6667, 0.4136], ["C", 0.3333, 0.1667, 0.4136], ["C", 0.5, 0.5, 0.4136], ["C", 0.6667, 0.8333, 0.4136], ["C", 0.5, 1.0, 0.4136], ["C", 0.6667, 0.3333, 0.4136], ["C", 0.8333, 0.6667, 0.4136], ["C", 0.8333, 0.1667, 0.4136], ["Si", 1.0, 0.5, 0.3728], ["Si", 0.1667, 0.8333, 0.3728], ["Si", 0.0, 0.0, 0.3728], ["Si", 0.1667, 0.3333, 0.3728], ["Si", 0.3333, 0.6667, 0.3728], ["Si", 0.3333, 0.1667, 0.3728], ["Si", 0.5, 0.5, 0.3728], ["Si", 0.6667, 0.8333, 0.3728], ["Si", 0.5, 1.0, 0.3728], ["Si", 0.6667, 0.3333, 0.3728], ["Si", 0.8333, 0.6667, 0.3728], ["Si", 0.8333, 0.1667, 0.3728], ["C", 0.1667, 0.6667, 0.3593], ["C", 0.3333, 0.0, 0.3593], ["C", 0.1667, 0.1667, 0.3593], ["C", 0.3333, 0.5, 0.3593], ["C", 0.5, 0.8333, 0.3593], ["C", 0.5, 0.3333, 0.3593], ["C", 0.6667, 0.6667, 0.3593], ["C", 0.8333, 0.0, 0.3593], ["C", 0.6667, 0.1667, 0.3593], ["C", 0.8333, 0.5, 0.3593], ["C", 0.0, 0.8333, 0.3593], ["C", 0.0, 0.3333, 0.3593], ["H", 0.1667, 0.6667, 0.3363], ["H", 0.3333, 0.0, 0.3363], ["H", 0.1667, 0.1667, 0.3363], ["H", 0.3333, 0.5, 0.3363], ["H", 0.5, 0.8333, 0.3363], ["H", 0.5, 0.3333, 0.3363], ["H", 0.6667, 0.6667, 0.3363], ["H", 0.8333, 0.0, 0.3363], ["H", 0.6667, 0.1667, 0.3363], ["H", 0.8333, 0.5, 0.3363], ["H", 0.0, 0.8333, 0.3363], ["H", 0.0, 0.3333, 0.3363], ["Si", 0.9962, 0.4973, 0.9994], ["Si", 0.1641, 0.8324, 0.0006], ["Si", 0.9972, 0.9955, 0.9982], ["Si", 0.1638, 0.3275, 0.9993], ["Si", 0.3332, 0.6707, 0.9999], ["Si", 0.3332, 0.1657, 0.0005], ["Si", 0.4951, 0.4993, 0.0003], ["Si", 0.6652, 0.8363, 0.0007], ["Si", 0.4985, 0.0005, 0.0002], ["Si", 0.6657, 0.3332, 0.0002], ["Si", 0.8301, 0.665, 0.0012], ["Si", 0.8345, 0.1679, 0.9995], ["C", 0.1638, 0.6651, 0.0131], ["C", 0.3313, 0.9985, 0.0139], ["C", 0.165, 0.1628, 0.0132], ["C", 0.33, 0.5003, 0.0127], ["C", 0.4994, 0.835, 0.0138], ["C", 0.4997, 0.3346, 0.0132], ["C", 0.6638, 0.6668, 0.0137], ["C", 0.8331, 0.0011, 0.0128], ["C", 0.6662, 0.1668, 0.0131], ["C", 0.8312, 0.4991, 0.0135], ["C", 0.9975, 0.8306, 0.0134], ["C", 0.9996, 0.333, 0.0133], ["Si", 0.1659, 0.6659, 0.0539], ["Si", 0.3326, 0.9995, 0.0542], ["Si", 0.166, 0.1655, 0.0537], ["Si", 0.3325, 0.5, 0.0537], ["Si", 0.5, 0.8338, 0.0542], ["Si", 0.5, 0.3338, 0.0541], ["Si", 0.666, 0.6666, 0.0543], ["Si", 0.8336, 0.0007, 0.0537], ["Si", 0.6667, 0.1665, 0.0539], ["Si", 0.833, 0.4997, 0.0542], ["Si", 0.9998, 0.833, 0.054], ["Si", 0.0, 0.3332, 0.0538], ["C", 0.1667, 0.5, 0.0676], ["C", 0.3333, 0.8333, 0.0676], ["C", 0.1667, 1.0, 0.0676], ["C", 0.3333, 0.3333, 0.0676], ["C", 0.5, 0.6667, 0.0676], ["C", 0.5, 0.1667, 0.0676], ["C", 0.6667, 0.5, 0.0676], ["C", 0.8333, 0.8333, 0.0676], ["C", 0.6667, 1.0, 0.0676], ["C", 0.8333, 0.3333, 0.0676], ["C", 0.0, 0.6667, 0.0676], ["C", 0.0, 0.1667, 0.0676], ["Si", 0.1667, 0.5, 0.1083], ["Si", 0.3333, 0.8333, 0.1083], ["Si", 0.1667, 1.0, 0.1083], ["Si", 0.3333, 0.3333, 0.1083], ["Si", 0.5, 0.6667, 0.1083], ["Si", 0.5, 0.1667, 0.1083], ["Si", 0.6667, 0.5, 0.1083], ["Si", 0.8333, 0.8333, 0.1083], ["Si", 0.6667, 1.0, 0.1083], ["Si", 0.8333, 0.3333, 0.1083], ["Si", 0.0, 0.6667, 0.1083], ["Si", 0.0, 0.1667, 0.1083], ["C", 0.1667, 0.6667, 0.1219], ["C", 0.3333, 0.0, 0.1219], ["C", 0.1667, 0.1667, 0.1219], ["C", 0.3333, 0.5, 0.1219], ["C", 0.5, 0.8333, 0.1219], ["C", 0.5, 0.3333, 0.1219], ["C", 0.6667, 0.6667, 0.1219], ["C", 0.8333, 0.0, 0.1219], ["C", 0.6667, 0.1667, 0.1219], ["C", 0.8333, 0.5, 0.1219], ["C", 0.0, 0.8333, 0.1219], ["C", 0.0, 0.3333, 0.1219], ["Si", 0.1667, 0.6667, 0.1625], ["Si", 0.3333, 0.0, 0.1625], ["Si", 0.1667, 0.1667, 0.1625], ["Si", 0.3333, 0.5, 0.1625], ["Si", 0.5, 0.8333, 0.1625], ["Si", 0.5, 0.3333, 0.1625], ["Si", 0.6667, 0.6667, 0.1625], ["Si", 0.8333, 0.0, 0.1625], ["Si", 0.6667, 0.1667, 0.1625], ["Si", 0.8333, 0.5, 0.1625], ["Si", 0.0, 0.8333, 0.1625], ["Si", 0.0, 0.3333, 0.1625], ["C", 1.0, 0.5, 0.1759], ["C", 0.1667, 0.8333, 0.1759], ["C", 0.0, 0.0, 0.1759], ["C", 0.1667, 0.3333, 0.1759], ["C", 0.3333, 0.6667, 0.1759], ["C", 0.3333, 0.1667, 0.1759], ["C", 0.5, 0.5, 0.1759], ["C", 0.6667, 0.8333, 0.1759], ["C", 0.5, 1.0, 0.1759], ["C", 0.6667, 0.3333, 0.1759], ["C", 0.8333, 0.6667, 0.1759], ["C", 0.8333, 0.1667, 0.1759], ["Si", 1.0, 0.5, 0.2166], ["Si", 0.1667, 0.8333, 0.2166], ["Si", 0.0, 0.0, 0.2166], ["Si", 0.1667, 0.3333, 0.2166], ["Si", 0.3333, 0.6667, 0.2166], ["Si", 0.3333, 0.1667, 0.2166], ["Si", 0.5, 0.5, 0.2166], ["Si", 0.6667, 0.8333, 0.2166], ["Si", 0.5, 1.0, 0.2166], ["Si", 0.6667, 0.3333, 0.2166], ["Si", 0.8333, 0.6667, 0.2166], ["Si", 0.8333, 0.1667, 0.2166], ["C", 0.1667, 0.6667, 0.2302], ["C", 0.3333, 0.0, 0.2302], ["C", 0.1667, 0.1667, 0.2302], ["C", 0.3333, 0.5, 0.2302], ["C", 0.5, 0.8333, 0.2302], ["C", 0.5, 0.3333, 0.2302], ["C", 0.6667, 0.6667, 0.2302], ["C", 0.8333, 0.0, 0.2302], ["C", 0.6667, 0.1667, 0.2302], ["C", 0.8333, 0.5, 0.2302], ["C", 0.0, 0.8333, 0.2302], ["C", 0.0, 0.3333, 0.2302], ["H", 0.1667, 0.6667, 0.2532], ["H", 0.3333, 0.0, 0.2532], ["H", 0.1667, 0.1667, 0.2532], ["H", 0.3333, 0.5, 0.2532], ["H", 0.5, 0.8333, 0.2532], ["H", 0.5, 0.3333, 0.2532], ["H", 0.6667, 0.6667, 0.2532], ["H", 0.8333, 0.0, 0.2532], ["H", 0.6667, 0.1667, 0.2532], ["H", 0.8333, 0.5, 0.2532], ["H", 0.0, 0.8333, 0.2532], ["H", 0.0, 0.3333, 0.2532], ["O", 0.1171, 0.7185, 0.7234], ["O", 0.9059, 0.6376, 0.7628], ["Ba", 0.2803, 0.0184, 0.7204], ["Ti", 0.8378, 0.7905, 0.6536], ["O", 0.2187, 0.9969, 0.7748], ["Ba", 0.7135, 0.1515, 0.8016], ["O", 0.3536, 0.1707, 0.9656], ["O", 0.6663, 0.6722, 0.9113], ["O", 0.5528, 0.8992, 0.836], ["O", 0.8121, 0.3444, 0.7556], ["O", 0.1479, 0.2258, 0.7403], ["Ti", 0.9359, 0.7163, 0.7178], ["O", 0.2016, 0.5071, 0.7271], ["O", 0.8512, 0.1991, 0.6263], ["Ti", 0.375, 0.4179, 0.6554], ["O", 0.9781, 0.4877, 0.9642], ["O", 0.6984, 0.8363, 0.6254], ["O", 0.6568, 0.3303, 0.6245], ["O", 0.1074, 0.5374, 0.6732], ["O", 0.4368, 0.6866, 0.7838], ["Ti", 0.9415, 0.3434, 0.6555], ["Ba", 0.9416, 0.886, 0.7894], ["O", 0.9902, 0.9771, 0.9641], ["Ba", 0.8858, 0.0802, 0.7228], ["Ba", 0.1529, 0.1188, 0.9267], ["O", 0.2299, 0.7251, 0.9135], ["O", 0.4656, 0.9563, 0.7683], ["O", 0.6168, 0.3822, 0.8492], ["Ba", 0.467, 0.4629, 0.8766], ["O", 0.7791, 0.6839, 0.8301], ["Ti", 0.8178, 0.3089, 0.9412], ["O", 0.1679, 0.8302, 0.9644], ["O", 0.0006, 0.2441, 0.6761], ["O", 0.9361, 0.4142, 0.9108], ["O", 0.8386, 0.6741, 0.6241], ["Ti", 0.255, 0.3684, 0.7161], ["Ti", 0.5311, 0.8209, 0.7553], ["O", 0.1777, 0.0136, 0.668], ["O", 0.7325, 0.5485, 0.7193], ["O", 0.1177, 0.1405, 0.8188], ["Ti", 0.1734, 0.6693, 0.6435], ["O", 0.1753, 0.3065, 0.8776], ["Ba", 0.0844, 0.5517, 0.7741], ["Ba", 0.3368, 0.2819, 0.7882], ["O", 0.4763, 0.1139, 0.6737], ["O", 0.4116, 0.8054, 0.7199], ["Ti", 0.0751, 0.1153, 0.6574], ["O", 0.7873, 0.3269, 0.6761], ["Ba", 0.0444, 0.456, 0.8604], ["Ti", 0.0538, 0.151, 0.8545], ["Ti", 0.7377, 0.5006, 0.8225], ["O", 0.3631, 0.0068, 0.9187], ["Ti", 0.7468, 0.4669, 0.7554], ["Ti", 0.3215, 0.8465, 0.943], ["Ba", 0.5124, 0.1134, 0.8709], ["O", 0.6302, 0.4302, 0.7871], ["Ti", 0.4055, 0.7377, 0.8211], ["O", 0.9077, 0.9777, 0.6736], ["Ba", 0.5634, 0.8776, 0.6645], ["O", 0.6594, 0.8272, 0.965], ["O", 0.9392, 0.7346, 0.679], ["O", 0.8382, 0.181, 0.9639], ["O", 0.8895, 0.1606, 0.8479], ["O", 0.8876, 0.4642, 0.819], ["O", 0.3382, 0.157, 0.6242], ["O", 0.9708, 0.8843, 0.7305], ["O", 0.8119, 0.6581, 0.9653], ["O", 0.1848, 0.3215, 0.6278], ["Ba", 0.9715, 0.677, 0.9235], ["O", 0.2824, 0.8117, 0.6709], ["O", 0.6597, 0.1925, 0.9186], ["O", 0.6686, 0.3279, 0.9641], ["O", 0.2435, 0.2652, 0.6808], ["O", 0.4445, 0.1121, 0.8154], ["O", 0.0081, 0.0, 0.6241], ["O", 0.5317, 0.4044, 0.6736], ["O", 0.3377, 0.6951, 0.9647], ["O", 0.3915, 0.5476, 0.6829], ["O", 0.252, 0.773, 0.8132], ["O", 0.4746, 0.99, 0.6246], ["Ti", 0.577, 0.5805, 0.7064], ["Ti", 0.6141, 0.2983, 0.662], ["O", 0.3439, 0.5883, 0.8443], ["O", 0.0015, 0.9907, 0.8759], ["O", 0.3214, 0.6626, 0.625], ["Ti", 0.4934, 0.1828, 0.9382], ["Ba", 0.2076, 0.4869, 0.9288], ["Ba", 0.7377, 0.8574, 0.8678], ["O", 0.4319, 0.4167, 0.73], ["O", 0.0075, 0.5039, 0.6241], ["O", 0.499, 0.5116, 0.9643], ["O", 0.5974, 0.7215, 0.7296], ["Ti", 0.2372, 0.668, 0.7054], ["O", 0.7142, 0.9488, 0.7665], ["O", 0.1634, 0.3154, 0.9649], ["O", 0.487, 0.5005, 0.6238], ["Ti", 0.3383, 0.957, 0.7944], ["Ti", 0.6576, 0.6712, 0.9496], ["Ti", 0.3185, 0.0048, 0.6477], ["O", 0.4552, 0.2778, 0.9112], ["O", 0.1715, 0.8312, 0.6233], ["O", 0.6773, 0.7026, 0.6754], ["O", 0.4887, 0.0006, 0.9649]]}, "definitions": "The barrier for holes is the channel's valence edge less the insulator's, and that for electrons is the insulator's conduction edge less the channel's. By our own rule, the glass's valence edge passes over one filled level for every 20 anions, which in oxides usually puts it 0.2 to 0.7 eV under the highest, and with nitrogen can put it further. Its conduction edge passes over up to as many empty levels that are spread over fewer than ten atoms.", "run_times": ["r²SCAN and HSE06 on the channel's crystal (8 atoms): 8 s on 16 vCPUs (Intel Xeon).", "melt, quench and vibrations of the glass with PET-MAD, 6 runs (99 atoms): 2,505 to 2,643 s each on 4 vCPUs (AMD EPYC).", "r²SCAN relaxation of the glass in the DFT code, 6 runs (99 atoms): 275 to 1,051 s each on 16 vCPUs (Intel Xeon).", "levels of the glass in the DFT code, once with HSE06 and twice with dielectric-dependent PBE0, 6 runs (99 atoms): 404 to 877 s each on 16 vCPUs (Intel Xeon).", "melt and quench of the insulator on the channel with PET-MAD, 10 runs (271 atoms): 1,144 to 1,421 s each on 16 vCPUs (AMD EPYC).", "r²SCAN relaxation of the stack in the DFT code, 10 runs (367 atoms): 264 to 917 s each on 16 vCPUs (Intel Xeon)."]}